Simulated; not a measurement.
{"formula": "FeSb3(PO4)6", "space_group": "R3", "property": "Mössbauer parameters", "of": {"nucleus": "121Sb"}, "method": {"name": "r²SCAN", "program": "dft", "known_error": "In our tests its isomer shifts missed 16 measured ones by 0.5 mm/s on average, and its quadrupole couplings missed 83 measured ones of various elements, three of them Sb's, by 10% in the median."}, "notes": ["Those differ slightly, which adds to the error of any difference between the runs, and can by itself fail a check.", "The parameters are for atoms at rest. Velocities are for the γ ray of 37.13 keV. They are calculated without the U, on the structure and in the magnetic order that r²SCAN+U gave. The coupling is eQVzz, for the ground level's tabulated quadrupole moment Q of −543 mb (Stone, IAEA, INDC(NDS)-0833, 2021). A site's number counts its element's sites in the structure's order.", "The hyperfine field rests on the calculated magnetic order, leaves out its orbital and dipolar parts, and isn't given as a value. At Sb in Pd₂MnSb it was 15% too large (Phys. Rev. C 13, OSTI 7362589).", "The isomer shift is against InSb, from the density at the nucleus by a straight line that is fitted to the measured shifts of 16 sites. In our tests that line put InSb itself at +0.47 mm/s, and not at zero. How well it ranks similar crystals hasn't been tested.", "Spin–orbit coupling is left out, which can move the gradients at and beside Sb. In our tests it moved some heavy elements' by next to nothing, and Bi's in Bi₂Se₃ by over half.", "The gradients are those of the magnetic state, whose order, uneven filling of the orbitals or slight distortion can give a site a gradient or an asymmetry that the structure's symmetry forbids.", "The remaining notes are on the crystal's structure and ground state.", "In our tests on oxides, the gap in r²SCAN with a U missed measured ones by 0.5 eV on average, and was about as often too wide as too narrow.", "r²SCAN+U can choose the wrong magnetic order, or give one to a crystal that really has none."], "caution": "The crystal's structure or ground state is in some doubt; see the notes after the results.", "values": {"sites": {"Sb1": {"isomer_shift_mm_per_s": 10.04, "quadrupole_coupling_mm_per_s": 0.52, "Vzz_1e21_V_per_m2": -1.19, "asymmetry": 0, "Vzz_axis": "along c", "contact_hyperfine_field_T": null}, "Sb2": {"isomer_shift_mm_per_s": 10.33, "quadrupole_coupling_mm_per_s": 0.09, "Vzz_1e21_V_per_m2": -0.21, "asymmetry": 0, "Vzz_axis": "along c", "contact_hyperfine_field_T": null}, "Sb3": {"isomer_shift_mm_per_s": 9.83, "quadrupole_coupling_mm_per_s": -0.03, "Vzz_1e21_V_per_m2": 0.072, "asymmetry": 0, "Vzz_axis": "along c", "contact_hyperfine_field_T": null}}, "mean_isomer_shift_mm_per_s": 10.07}, "structure": {"cell": {"a": 8.322, "c": 22.278}, "sites": [["Fe", "3a", 0, 0, 0.0038], ["Sb", "3a", 0, 0, 0.2145], ["Sb", "3a", 0, 0, 0.5002], ["Sb", "3a", 0, 0, 0.7094], ["P", "9b", 0.0027, 0.2859, 0.1059], ["P", "9b", -0.002, 0.7128, 0.6087], ["O", "9b", 0.0808, 0.2189, 0.7601], ["O", "9b", 0.0805, 0.2206, 0.0576], ["O", "9b", -0.007, 0.8014, 0.5484], ["O", "9b", -0.0236, 0.8061, 0.2691], ["O", "9b", 0.1445, 0.46, 0.8337], ["O", "9b", 0.1991, 0.7534, 0.3251], ["O", "9b", 0.1898, 0.7521, 0.6222], ["O", "9b", 0.1297, 0.4972, 0.1153]], "relaxed_in": "r²SCAN+U (U = 2.5 eV on Fe)", "starting_structure": "a calculated one from the Materials Project"}, "ground_state": {"method": "r²SCAN+U", "program": "dft", "energy_above_hull_meV_per_atom": 0, "magnetic_order": "ferromagnetic", "kind_of_order_is_decided_in_this_method": false}, "notes_on_the_results": {"notes": ["At Sb1 the calculation gives a contact hyperfine field of +0.2 T, counted as positive along the crystal's net spin moment.", "At Sb2 the calculation gives a contact hyperfine field of +2.3 T, counted as positive along the crystal's net spin moment.", "At Sb3 the calculation gives a contact hyperfine field of −0.3 T, counted as positive along the crystal's net spin moment.", "By Löwdin's projections, Sb1's valence shell holds 0.90 s and 1.65 p electrons, of which the p orbital along the axis of Vzz holds 0.55 electrons, and the two across it 0.55 each on average; Sb2's valence shell holds 0.89 s and 1.65 p electrons, of which the p orbital along the axis of Vzz holds 0.55 electrons, and the two across it 0.55 each on average; Sb3's valence shell holds 0.91 s and 1.65 p electrons, of which the p orbital along the axis of Vzz holds 0.55 electrons, and the two across it 0.55 each on average. These counts move charge from anions to cations, so they compare only between sites with like neighbours, and to about 0.03 electron. In our tests an imbalance of under 0.2 electron followed the gradient poorly. In a few test crystals an s electron was worth about −19 mm/s of shift, and a p electron +1.", "The remaining notes are on the crystal's structure and ground state.", "The crystal's relaxation moved far from the starting structure.", "The magnetic order is undecided, since the lowest states are too close to rank with confidence. The spins lie 8.3 Å or more apart and hardly couple, so they would be paramagnetic at all but the lowest temperatures."]}, "run_times": {"this_property": ["r²SCAN single point, 2 runs (34 atoms, spin-polarised): 12 s (25 k-points) and 30 s (98 k-points) on 16 vCPUs (AMD EPYC).", "r²SCAN single point with electric field gradients (34 atoms, 98 k-points, spin-polarised): 47 s on 16 vCPUs (AMD EPYC).", "r²SCAN single point (34 atoms, 98 k-points, spin-polarised): 63 s on 16 vCPUs (AMD EPYC).", "Together these used 41 vCPU-minutes."]}}